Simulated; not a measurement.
{"material": "Ti₂Pd on 4H-SiC(000-1)", "family": "contacts to silicon carbide", "design": {"semiconductor": "4H-SiC", "face": "(000-1)", "contact": "Ti2Pd"}, "name": "Ti₂Pd on 4H-SiC(000-1)", "semiconductor": "4H-SiC", "semiconductor_face": "(000-1)", "contact": "Ti2Pd", "contact_structure": "relaxed from COD 1522585", "contact_space_group": "I4/mmm", "spin": "none, so any magnetic order is left out", "terminating_element": null, "segregated_element": null, "method": "Periodic cells of alternating semiconductor and contact, each with two interfaces and its own orientation of the contact, which takes the strain. The learned potential PET-MAD chose each cell's endings and arrangement. Our DFT code then relaxed all but the semiconductor's middle in r²SCAN (PAW, 480 eV). A barrier joins r²SCAN's Fermi level to the bulk's HSE06 band edges through the electrostatic potential in that middle, with spin–orbit coupling in the valence edge. It is the named face's, and the interface energy is the mean of that face's and the opposite one's. The interface energy is against the bulk semiconductor and the strained contact, whose strain energy is the learned potential's, at the chemical potentials given, and against the pure element for any added atoms. A relaxation has settled once its forces are under 0.12 eV/Å and the next step promises under 0.03 eV, or once they are under 0.35 eV/Å and two steps have gained under 0.03 eV.", "check_against_measurements": {"summary": "This method failed its comparison with measurements on such contacts. Against 8 published barriers of cleanly laid or reacted contacts on bare 6H-SiC, it was 0.39 eV off (root mean square), and 0.18 eV too high on average. Seven more, on oxygen-covered 3C-SiC, were 0.71 eV too low. Over all 15, the difference between two contacts was 0.51 eV off, which is worse than the 0.41 eV of predicting none, and had the right sign in only 12 of 23 pairs that differ by 0.2 eV or more. Most compounds, and interface energies, are unchecked. The calculated gaps are 0.11 to 0.14 eV under the measured ones in Hara's thesis (Kyoto University). So these values are this method's, and aren't known to be a real contact's.", "properties": {}}, "notes": ["on this polar face the barrier is rough, as the potential's slope in the semiconductor's middle is followed in a straight line to the face", "every interface is clean and at 0 K; the search lets the outer 3 to 4 Å of each crystal mix, which for a reactive metal can take up most or all of the contact, as that may be only 11 Å thick", "the search is short and can miss the lowest arrangement, and the barriers have no image lowering or band bending", "the k-mesh is shifted to leave out the zone's centre, so states at a band's very edge aren't sampled; a negative barrier means that the Fermi level lies in the band, and its size is rough", "VASP supplied the band edges' small steps from the k-mesh to the true extrema, and the spin–orbit shift", "the search could add or remove outer atoms, so the element that meets the contact needn't be the one that usually ends this face"], "electron_barrier_eV": 0.97, "hole_barrier_eV": 2.17, "hse06_band_gap_eV": 3.14, "interface_energy_J_per_m2": 1.25, "values_are": "means over the cells", "cells_without_a_result": 0, "barrier_standard_error_eV": 0.29, "barrier_standard_error_is": "from these cells' scatter", "chemical_potentials_against_the_elements_eV": {"Si": -0.36, "C": -0.36, "Ti": -0.35, "Pd": -0.7}, "cells": [{"contact_face": "(101)", "contact_strains_percent": [2.4, -0.8], "area_angstrom2": 65.5, "formula": "C72Pd16Si72Ti40", "electron_barrier_eV": 0.68, "hole_barrier_eV": 2.45, "interface_energy_J_per_m2": 1.05, "rough_electron_barrier_at_the_opposite_face_eV": 1.09, "k_mesh": [4, 4, 1], "largest_force_eV_per_angstrom": 0.09, "relaxation_settled": true, "thickest_mixed_layer_angstrom": 0.0, "contact_atoms": 56, "contact_atoms_over_3.6_angstrom_from_the_semiconductors": 38, "structure_from_the_learned_potential": {"lattice_angstrom": [[6.152, 0.0, 0.0], [0.0, 10.655, 0.0], [-1.148, 3.947, 36.412]], "species": ["Ti", "Ti", "Ti", "Ti", "Pd", "Pd", "Pd", "Pd", "Ti", "Ti", "Ti", "Ti", "Ti", "Ti", "Ti", "Ti", "Si", "Si", "Si", "Si", "Si", "Si", "Si", "Si", "C", "C", "C", "C", "C", "C", "C", "C", "Si", "Si", "Si", "Si", "Si", "Si", "Si", "Si", "C", "C", "C", "C", "C", "C", "C", "C", "Si", "Si", "Si", "Si", "Si", "Si", "Si", "Si", "C", "C", "C", "C", "C", "C", "C", "C", "Si", "Si", "Si", "Si", "Si", "Si", "Si", "Si", "C", "C", "C", "C", "C", "C", "C", "C", "Si", "Si", "Si", "Si", "Si", "Si", "Si", "Si", "C", "C", "C", "C", "C", "C", "C", "C", "Si", "Si", "Si", "Si", "Si", "Si", "Si", "Si", "C", "C", "C", "C", "C", "C", "C", "C", "Si", "Si", "Si", "Si", "Si", "Si", "Si", "Si", "C", "C", "C", "C", "C", "C", "C", "C", "Si", "Si", "Si", "Si", "Si", "Si", "Si", "Si", "C", "C", "C", "C", "C", "C", "C", "C", "Si", "Si", "Si", "Si", "Si", "Si", "Si", "Si", "C", "C", "C", "C", "C", "C", "C", "C", "Ti", "Ti", "Ti", "Ti", "Ti", "Ti", "Ti", "Ti", "Pd", "Pd", "Pd", "Pd", "Ti", "Ti", "Ti", "Ti", "Ti", "Ti", "Ti", "Ti", "Pd", "Pd", "Pd", "Pd", "Ti", "Ti", "Ti", "Ti", "Ti", "Ti", "Ti", "Ti", "Pd", "Pd", "Pd", "Pd", "Ti", "Ti", "Ti", "Ti"], "cartesian_positions_angstrom": [[4.218, 5.164, -14.83], [1.142, 5.164, -14.83], [2.708, 10.551, -14.795], [5.783, 10.551, -14.795], [4.206, 2.157, -14.297], [1.129, 2.157, -14.297], [2.721, 7.338, -14.233], [5.797, 7.338, -14.233], [2.955, 3.657, -12.484], [6.03, 3.657, -12.483], [3.19, 8.948, -12.318], [0.114, 8.948, -12.318], [1.557, 0.778, -12.252], [4.633, 0.778, -12.252], [4.586, 6.21, -12.225], [1.51, 6.21, -12.225], [1.513, 2.683, -10.407], [4.589, 2.683, -10.407], [4.645, 8.005, -10.345], [1.569, 8.005, -10.345], [3.064, 5.311, -10.351], [6.14, 5.311, -10.351], [3.085, 10.645, -10.316], [0.009, 10.646, -10.315], [3.053, 3.542, -9.772], [6.129, 3.542, -9.773], [1.531, 6.216, -9.77], [4.607, 6.216, -9.77], [4.618, 0.905, -9.766], [1.542, 0.905, -9.766], [3.102, 8.875, -9.738], [0.027, 8.875, -9.738], [6.143, 3.551, -7.872], [3.067, 3.551, -7.872], [1.534, 6.216, -7.869], [4.609, 6.216, -7.869], [1.542, 0.897, -7.865], [4.618, 0.897, -7.865], [3.087, 8.882, -7.849], [0.011, 8.881, -7.849], [4.607, 4.44, -7.266], [1.531, 4.44, -7.266], [0.003, 1.779, -7.258], [3.078, 1.78, -7.258], [3.073, 7.103, -7.257], [6.149, 7.102, -7.257], [4.622, 9.774, -7.254], [1.546, 9.774, -7.254], [3.075, 7.103, -5.348], [4.617, 9.771, -5.346], [3.077, 1.779, -5.349], [4.61, 4.441, -5.354], [-0.001, 7.104, -5.348], [1.542, 9.772, -5.346], [0.001, 1.78, -5.349], [1.535, 4.441, -5.354], [4.613, 6.216, -4.727], [0.003, 8.881, -4.727], [4.615, 0.891, -4.726], [-0.002, 3.555, -4.728], [1.537, 6.216, -4.727], [3.078, 8.88, -4.727], [1.538, 0.891, -4.726], [3.073, 3.554, -4.728], [4.614, 6.215, -2.832], [0.0, 8.879, -2.832], [4.614, 0.888, -2.832], [0.0, 3.552, -2.832], [1.538, 6.215, -2.832], [3.076, 8.879, -2.832], [1.538, 0.888, -2.832], [3.076, 3.552, -2.832], [6.152, 5.327, -2.209], [1.538, 7.991, -2.209], [0.0, 0.0, -2.209], [1.538, 2.664, -2.209], [3.076, 5.327, -2.209], [4.614, 7.991, -2.209], [3.076, 10.655, -2.209], [4.614, 2.664, -2.209], [6.152, 5.327, -0.315], [1.538, 7.991, -0.315], [0.0, 0.0, -0.315], [1.538, 2.664, -0.315], [3.076, 5.327, -0.315], [4.614, 7.991, -0.315], [3.076, 10.655, -0.315], [4.614, 2.664, -0.315], [4.614, 6.215, 0.315], [0.0, 8.879, 0.315], [4.614, 0.888, 0.315], [0.0, 3.552, 0.315], [1.538, 6.215, 0.315], [3.076, 8.879, 0.315], [1.538, 0.888, 0.315], [3.076, 3.552, 0.315], [4.614, 6.215, 2.203], [0.0, 8.879, 2.203], [4.614, 0.888, 2.203], [0.0, 3.552, 2.203], [1.538, 6.215, 2.203], [3.076, 8.879, 2.203], [1.538, 0.888, 2.203], [3.076, 3.552, 2.203], [3.076, 7.103, 2.826], [4.614, 9.767, 2.826], [3.076, 1.776, 2.826], [4.614, 4.44, 2.826], [0.0, 7.103, 2.826], [1.538, 9.767, 2.826], [0.0, 1.776, 2.826], [1.538, 4.44, 2.826], [3.075, 7.102, 4.719], [4.614, 9.762, 4.718], [3.075, 1.777, 4.711], [4.614, 4.443, 4.715], [0.0, 7.102, 4.719], [1.538, 9.761, 4.718], [-0.0, 1.776, 4.711], [1.538, 4.442, 4.715], [4.613, 6.216, 5.363], [-0.001, 8.874, 5.363], [4.613, 0.886, 5.346], [-0.0, 3.554, 5.351], [1.538, 6.215, 5.363], [3.076, 8.874, 5.363], [1.538, 0.885, 5.346], [3.076, 3.554, 5.351], [1.537, 0.885, 7.212], [4.613, 0.885, 7.212], [3.075, 3.554, 7.222], [-0.001, 3.555, 7.222], [4.612, 6.22, 7.242], [1.537, 6.22, 7.242], [-0.001, 8.865, 7.243], [3.075, 8.865, 7.243], [4.613, 2.66, 7.838], [1.537, 2.66, 7.838], [3.075, 10.65, 7.842], [-0.001, 10.65, 7.842], [3.075, 5.328, 7.872], [-0.001, 5.329, 7.872], [4.614, 7.988, 7.896], [1.537, 7.988, 7.897], [4.616, 2.654, 9.705], [1.54, 2.654, 9.705], [3.078, 10.645, 9.705], [0.002, 10.645, 9.705], [3.077, 5.34, 9.755], [0.001, 5.34, 9.755], [4.615, 7.971, 9.799], [1.54, 7.971, 9.799], [4.615, 0.886, 10.359], [1.539, 0.886, 10.359], [3.078, 3.53, 10.372], [0.002, 3.53, 10.372], [0.002, 8.884, 10.447], [3.077, 8.884, 10.447], [1.539, 6.209, 10.456], [4.614, 6.209, 10.456], [4.614, 4.39, 11.84], [1.538, 4.39, 11.84], [4.617, 9.9, 11.884], [1.541, 9.9, 11.884], [3.076, 1.73, 11.926], [-0.0, 1.73, 11.926], [3.077, 6.796, 12.278], [0.001, 6.795, 12.278], [1.542, 8.431, 13.876], [4.617, 8.431, 13.876], [3.078, 3.314, 13.888], [0.002, 3.314, 13.888], [3.077, 0.055, 14.357], [0.001, 0.055, 14.357], [4.616, 5.416, 14.494], [1.54, 5.416, 14.494], [1.54, 2.089, 15.626], [3.076, 7.421, 15.659], [4.616, 2.089, 15.626], [0.001, 7.421, 15.659], [1.539, 9.618, 16.433], [3.08, 4.246, 16.547], [4.615, 9.618, 16.433], [0.004, 4.246, 16.547], [1.537, 6.174, 17.598], [3.079, 0.845, 17.553], [4.613, 6.174, 17.598], [0.003, 0.845, 17.553], [1.545, 3.012, 18.475], [3.07, 8.41, 18.425], [4.621, 3.012, 18.475], [-0.006, 8.41, 18.425], [1.535, 10.314, 19.524], [3.085, 4.93, 19.547], [4.611, 10.314, 19.524], [0.009, 4.93, 19.547], [1.525, 7.145, 20.349], [3.09, 1.797, 20.421], [4.601, 7.146, 20.349], [0.014, 1.797, 20.421]]}, "structure_relaxed_in_r2scan": {"lattice_angstrom": [[6.152, 0.0, 0.0], [0.0, 10.655, 0.0], [-1.027, 3.939, 36.445]], "species": ["Ti", "Ti", "Ti", "Ti", "Pd", "Pd", "Pd", "Pd", "Ti", "Ti", "Ti", "Ti", "Ti", "Ti", "Ti", "Ti", "Si", "Si", "Si", "Si", "Si", "Si", "Si", "Si", "C", "C", "C", "C", "C", "C", "C", "C", "Si", "Si", "Si", "Si", "Si", "Si", "Si", "Si", "C", "C", "C", "C", "C", "C", "C", "C", "Si", "Si", "Si", "Si", "Si", "Si", "Si", "Si", "C", "C", "C", "C", "C", "C", "C", "C", "Si", "Si", "Si", "Si", "Si", "Si", "Si", "Si", "C", "C", "C", "C", "C", "C", "C", "C", "Si", "Si", "Si", "Si", "Si", "Si", "Si", "Si", "C", "C", "C", "C", "C", "C", "C", "C", "Si", "Si", "Si", "Si", "Si", "Si", "Si", "Si", "C", "C", "C", "C", "C", "C", "C", "C", "Si", "Si", "Si", "Si", "Si", "Si", "Si", "Si", "C", "C", "C", "C", "C", "C", "C", "C", "Si", "Si", "Si", "Si", "Si", "Si", "Si", "Si", "C", "C", "C", "C", "C", "C", "C", "C", "Si", "Si", "Si", "Si", "Si", "Si", "Si", "Si", "C", "C", "C", "C", "C", "C", "C", "C", "Ti", "Ti", "Ti", "Ti", "Ti", "Ti", "Ti", "Ti", "Pd", "Pd", "Pd", "Pd", "Ti", "Ti", "Ti", "Ti", "Ti", "Ti", "Ti", "Ti", "Pd", "Pd", "Pd", "Pd", "Ti", "Ti", "Ti", "Ti", "Ti", "Ti", "Ti", "Ti", "Pd", "Pd", "Pd", "Pd", "Ti", "Ti", "Ti", "Ti"], "cartesian_positions_angstrom": [[4.126, 5.188, -14.876], [1.05, 5.188, -14.876], [2.527, 10.513, -14.838], [5.603, 10.513, -14.838], [4.103, 2.102, -14.322], [1.027, 2.102, -14.322], [2.569, 7.37, -14.271], [5.645, 7.37, -14.271], [2.892, 3.686, -12.64], [5.967, 3.686, -12.64], [3.222, 8.989, -12.375], [0.146, 8.989, -12.375], [1.606, 0.792, -12.241], [4.681, 0.792, -12.241], [4.572, 6.145, -12.227], [1.496, 6.145, -12.227], [1.531, 2.718, -10.442], [4.607, 2.718, -10.442], [4.668, 8.005, -10.411], [1.592, 8.005, -10.411], [3.063, 5.271, -10.358], [6.139, 5.271, -10.358], [3.114, 10.642, -10.332], [0.039, 10.642, -10.332], [3.072, 3.535, -9.71], [6.148, 3.534, -9.711], [1.53, 6.208, -9.783], [4.606, 6.208, -9.783], [4.648, 0.913, -9.772], [1.572, 0.913, -9.772], [3.126, 8.87, -9.744], [0.05, 8.87, -9.744], [6.154, 3.548, -7.851], [3.078, 3.548, -7.851], [1.539, 6.213, -7.885], [4.615, 6.214, -7.885], [1.558, 0.901, -7.878], [4.634, 0.901, -7.878], [3.1, 8.878, -7.866], [0.024, 8.878, -7.866], [4.617, 4.446, -7.241], [1.541, 4.446, -7.241], [0.017, 1.774, -7.239], [3.093, 1.775, -7.239], [3.08, 7.103, -7.256], [6.156, 7.103, -7.256], [4.635, 9.775, -7.255], [1.559, 9.775, -7.255], [3.078, 7.104, -5.356], [4.622, 9.771, -5.355], [3.083, 1.775, -5.348], [4.615, 4.444, -5.35], [0.002, 7.104, -5.356], [1.547, 9.771, -5.355], [0.007, 1.776, -5.347], [1.54, 4.445, -5.35], [4.616, 6.218, -4.72], [0.007, 8.88, -4.725], [4.62, 0.887, -4.718], [0.002, 3.553, -4.719], [1.54, 6.219, -4.72], [3.082, 8.88, -4.725], [1.544, 0.888, -4.718], [3.078, 3.552, -4.719], [4.614, 6.215, -2.832], [0.0, 8.879, -2.832], [4.614, 0.888, -2.832], [0.0, 3.552, -2.832], [1.538, 6.215, -2.832], [3.076, 8.879, -2.832], [1.538, 0.888, -2.832], [3.076, 3.552, -2.832], [6.152, 5.327, -2.209], [1.538, 7.991, -2.209], [0.0, 0.0, -2.209], [1.538, 2.664, -2.209], [3.076, 5.327, -2.209], [4.614, 7.991, -2.209], [3.076, 10.655, -2.209], [4.614, 2.664, -2.209], [6.152, 5.327, -0.315], [1.538, 7.991, -0.315], [0.0, 0.0, -0.315], [1.538, 2.664, -0.315], [3.076, 5.327, -0.315], [4.614, 7.991, -0.315], [3.076, 10.655, -0.315], [4.614, 2.664, -0.315], [4.614, 6.215, 0.315], [0.0, 8.879, 0.315], [4.614, 0.888, 0.315], [0.0, 3.552, 0.315], [1.538, 6.215, 0.315], [3.076, 8.879, 0.315], [1.538, 0.888, 0.315], [3.076, 3.552, 0.315], [4.614, 6.215, 2.203], [0.0, 8.879, 2.203], [4.614, 0.888, 2.203], [0.0, 3.552, 2.203], [1.538, 6.215, 2.203], [3.076, 8.879, 2.203], [1.538, 0.888, 2.203], [3.076, 3.552, 2.203], [3.076, 7.103, 2.826], [4.614, 9.767, 2.826], [3.076, 1.776, 2.826], [4.614, 4.44, 2.826], [0.0, 7.103, 2.826], [1.538, 9.767, 2.826], [0.0, 1.776, 2.826], [1.538, 4.44, 2.826], [3.076, 7.099, 4.722], [4.614, 9.761, 4.719], [3.076, 1.776, 4.715], [4.614, 4.439, 4.72], [0.0, 7.099, 4.722], [1.538, 9.761, 4.719], [0.0, 1.776, 4.716], [1.538, 4.439, 4.72], [4.614, 6.21, 5.365], [0.0, 8.871, 5.359], [4.614, 0.884, 5.344], [0.0, 3.552, 5.356], [1.538, 6.211, 5.365], [3.076, 8.871, 5.359], [1.538, 0.884, 5.344], [3.076, 3.552, 5.356], [1.538, 0.881, 7.221], [4.614, 0.881, 7.221], [3.076, 3.551, 7.241], [0.0, 3.55, 7.241], [4.614, 6.216, 7.254], [1.538, 6.216, 7.255], [0.0, 8.863, 7.247], [3.076, 8.864, 7.247], [4.614, 2.653, 7.847], [1.538, 2.653, 7.847], [3.076, 10.647, 7.842], [0.0, 10.647, 7.842], [3.076, 5.325, 7.888], [0.0, 5.325, 7.888], [4.614, 7.984, 7.887], [1.538, 7.985, 7.887], [4.614, 2.648, 9.725], [1.538, 2.648, 9.725], [3.077, 10.645, 9.718], [0.001, 10.645, 9.718], [3.076, 5.342, 9.786], [0.0, 5.342, 9.786], [4.614, 7.976, 9.794], [1.538, 7.976, 9.794], [4.614, 0.872, 10.36], [1.538, 0.872, 10.36], [3.076, 3.523, 10.366], [0.0, 3.523, 10.366], [0.001, 8.88, 10.419], [3.076, 8.88, 10.419], [1.538, 6.229, 10.465], [4.614, 6.229, 10.465], [4.614, 4.395, 11.798], [1.539, 4.395, 11.798], [4.616, 9.875, 11.854], [1.54, 9.875, 11.854], [3.077, 1.731, 11.887], [0.002, 1.731, 11.887], [3.074, 6.784, 12.259], [-0.002, 6.784, 12.26], [1.533, 8.449, 13.854], [4.608, 8.449, 13.854], [3.069, 3.393, 13.869], [-0.007, 3.393, 13.869], [3.073, 0.087, 14.358], [-0.003, 0.087, 14.358], [4.608, 5.449, 14.505], [1.533, 5.449, 14.505], [1.534, 2.088, 15.563], [3.07, 7.433, 15.632], [4.609, 2.088, 15.563], [-0.005, 7.433, 15.632], [1.533, 9.601, 16.48], [3.072, 4.246, 16.57], [4.609, 9.601, 16.48], [-0.004, 4.246, 16.57], [1.532, 6.216, 17.583], [3.075, 0.89, 17.516], [4.608, 6.216, 17.583], [-0.0, 0.89, 17.516], [1.53, 3.028, 18.466], [3.078, 8.395, 18.45], [4.606, 3.028, 18.466], [0.002, 8.395, 18.45], [1.545, 10.345, 19.457], [3.063, 4.966, 19.498], [4.621, 10.345, 19.457], [-0.013, 4.966, 19.498], [1.542, 7.159, 20.392], [3.064, 1.808, 20.408], [4.618, 7.159, 20.392], [-0.012, 1.808, 20.408]]}}, {"contact_face": "(110)", "contact_strains_percent": [2.3, -1.9], "area_angstrom2": 65.5, "formula": "C67Pd18Si65Ti35", "electron_barrier_eV": 1.25, "hole_barrier_eV": 1.88, "interface_energy_J_per_m2": 1.45, "rough_electron_barrier_at_the_opposite_face_eV": 1.35, "k_mesh": [6, 2, 1], "largest_force_eV_per_angstrom": 0.078, "relaxation_settled": true, "thickest_mixed_layer_angstrom": 0.4, "contact_atoms": 53, "contact_atoms_over_3.6_angstrom_from_the_semiconductors": 29, "structure_from_the_learned_potential": {"lattice_angstrom": [[4.614, 2.664, 0.0], [-6.152, 10.655, 0.0], [1.892, 1.67, 33.45]], "species": ["Ti", "Pd", "Ti", "Ti", "Ti", "Pd", "Ti", "Pd", "Ti", "Ti", "Pd", "Ti", "Pd", "Pd", "Ti", "Ti", "Ti", "Ti", "C", "C", "C", "Si", "Si", "Si", "Si", "Si", "Si", "Si", "Si", "C", "C", "C", "C", "C", "C", "C", "C", "Si", "Si", "Si", "Si", "Si", "Si", "Si", "Si", "C", "C", "C", "C", "C", "C", "C", "C", "Si", "Si", "Si", "Si", "Si", "Si", "Si", "Si", "C", "C", "C", "C", "C", "C", "C", "C", "Si", "Si", "Si", "Si", "Si", "Si", "Si", "Si", "C", "C", "C", "C", "C", "C", "C", "C", "Si", "Si", "Si", "Si", "Si", "Si", "Si", "Si", "C", "C", "C", "C", "C", "C", "C", "C", "Si", "Si", "Si", "Si", "Si", "Si", "Si", "Si", "C", "C", "C", "C", "C", "C", "C", "C", "Si", "Si", "Si", "Si", "Si", "Si", "Si", "Si", "C", "C", "C", "C", "C", "C", "C", "C", "Si", "Si", "Si", "Si", "Si", "Si", "Si", "Si", "C", "C", "C", "C", "C", "C", "C", "C", "Ti", "Ti", "Ti", "Ti", "Ti", "Pd", "Si", "Pd", "Pd", "Pd", "Pd", "Ti", "Pd", "Ti", "Ti", "Ti", "Ti", "Ti", "Ti", "Ti", "Ti", "Ti", "Ti", "Ti", "Pd", "Pd", "Pd", "Ti", "Ti", "Ti", "Ti", "Ti", "Ti", "Pd", "Pd", "Pd"], "cartesian_positions_angstrom": [[-1.95, 5.682, -12.604], [-0.596, 7.974, -12.67], [1.87, 1.512, -12.475], [-3.911, 7.792, -12.551], [-2.406, 10.149, -12.496], [0.0, 3.555, -12.402], [1.275, 5.941, -12.332], [-1.097, 12.579, -12.33], [3.219, 3.911, -12.229], [1.022, 8.189, -10.524], [-0.9, 10.569, -10.36], [-2.21, 8.084, -10.39], [0.664, 1.446, -10.233], [-0.799, 5.961, -10.249], [-1.397, 3.45, -10.173], [-2.787, 12.486, -10.063], [-4.069, 9.956, -10.126], [1.299, 4.072, -10.01], [3.247, 3.906, -9.822], [1.276, 6.179, -9.836], [-0.546, 8.713, -9.512], [-1.468, 11.495, -7.942], [3.135, 3.631, -7.908], [1.546, 0.95, -7.926], [1.448, 6.231, -7.906], [-1.551, 6.19, -7.903], [-3.006, 8.9, -7.915], [-0.052, 3.513, -7.851], [-0.063, 8.864, -7.765], [3.123, 1.819, -7.36], [-4.575, 9.801, -7.327], [1.521, 4.436, -7.323], [-3.087, 7.093, -7.275], [-1.597, 4.414, -7.257], [0.021, 1.779, -7.185], [-0.04, 7.078, -7.187], [-1.542, 9.798, -7.143], [-3.055, 12.443, -5.395], [0.009, 1.775, -5.324], [-1.542, 9.785, -5.306], [-4.596, 9.78, -5.388], [-0.014, 7.088, -5.318], [-3.074, 7.105, -5.356], [1.529, 4.435, -5.375], [-1.56, 4.432, -5.35], [-1.526, 11.572, -4.732], [1.562, 0.894, -4.743], [0.002, 8.877, -4.714], [-3.081, 8.88, -4.722], [1.531, 6.2, -4.722], [-1.552, 6.205, -4.716], [3.07, 3.553, -4.74], [-0.005, 3.557, -4.729], [-1.538, 11.543, -2.832], [1.538, 0.888, -2.832], [0.0, 8.879, -2.832], [-3.076, 8.879, -2.832], [1.538, 6.215, -2.832], [-1.538, 6.215, -2.832], [3.076, 3.552, -2.832], [0.0, 3.552, -2.832], [0.0, 10.655, -2.209], [-3.076, 10.655, -2.209], [-3.076, 5.327, -2.209], [-1.538, 7.991, -2.209], [-1.538, 2.664, -2.209], [0.0, 5.327, -2.209], [0.0, 0.0, -2.209], [1.538, 2.664, -2.209], [0.0, 10.655, -0.315], [-3.076, 10.655, -0.315], [-3.076, 5.327, -0.315], [-1.538, 7.991, -0.315], [-1.538, 2.664, -0.315], [0.0, 5.327, -0.315], [0.0, 0.0, -0.315], [1.538, 2.664, -0.315], [-1.538, 11.543, 0.315], [1.538, 0.888, 0.315], [0.0, 8.879, 0.315], [-3.076, 8.879, 0.315], [1.538, 6.215, 0.315], [-1.538, 6.215, 0.315], [3.076, 3.552, 0.315], [0.0, 3.552, 0.315], [-1.538, 11.543, 2.203], [1.538, 0.888, 2.203], [0.0, 8.879, 2.203], [-3.076, 8.879, 2.203], [1.538, 6.215, 2.203], [-1.538, 6.215, 2.203], [3.076, 3.552, 2.203], [0.0, 3.552, 2.203], [-3.076, 12.431, 2.826], [0.0, 1.776, 2.826], [-1.538, 9.767, 2.826], [-4.614, 9.767, 2.826], [0.0, 7.103, 2.826], [-3.076, 7.103, 2.826], [1.538, 4.44, 2.826], [-1.538, 4.44, 2.826], [-3.078, 12.43, 4.722], [-0.002, 1.775, 4.721], [-1.537, 9.766, 4.718], [-4.616, 9.768, 4.719], [0.002, 7.101, 4.719], [-3.075, 7.103, 4.719], [1.538, 4.439, 4.723], [-1.536, 4.438, 4.719], [-1.539, 11.541, 5.352], [1.535, 0.889, 5.358], [0.002, 8.876, 5.352], [-3.077, 8.88, 5.348], [1.541, 6.216, 5.357], [-1.537, 6.213, 5.354], [3.074, 3.551, 5.36], [-0.001, 3.549, 5.359], [-3.082, 8.883, 7.229], [-0.0, 8.874, 7.232], [-1.533, 6.212, 7.234], [3.076, 3.549, 7.245], [1.547, 6.217, 7.242], [-0.003, 3.547, 7.245], [-1.542, 11.535, 7.236], [-4.618, 11.538, 7.244], [0.012, 5.327, 7.853], [-4.611, 7.98, 7.846], [-1.547, 7.988, 7.849], [-3.081, 10.655, 7.859], [-1.541, 13.305, 7.871], [1.534, 2.665, 7.876], [-1.54, 2.658, 7.883], [-3.072, 5.334, 7.876], [0.066, 5.33, 9.738], [-1.588, 7.962, 9.731], [0.01, 10.619, 9.732], [1.537, 2.664, 9.765], [-1.556, 13.299, 9.767], [-3.109, 10.685, 9.759], [-3.064, 5.38, 9.774], [3.072, 5.324, 9.788], [-1.521, 11.478, 10.38], [-1.465, 6.212, 10.398], [-0.03, 3.578, 10.416], [-3.118, 8.9, 10.404], [-0.062, 8.857, 10.402], [3.087, 3.535, 10.43], [1.491, 0.887, 10.41], [1.562, 6.284, 10.427], [-1.721, 9.561, 11.984], [-0.054, 7.217, 11.989], [-1.445, 4.705, 12.032], [-5.005, 9.486, 12.065], [0.505, 2.599, 12.247], [-3.303, 7.058, 12.321], [3.41, 3.296, 12.44], [1.681, 5.189, 12.464], [-3.572, 11.614, 12.47], [-3.464, 9.34, 14.244], [1.563, 7.495, 14.253], [-1.688, 7.221, 14.306], [2.014, 3.061, 14.465], [0.692, 0.703, 14.399], [-0.218, 9.602, 14.345], [-1.229, 2.733, 14.439], [0.142, 5.119, 14.417], [-2.102, 11.655, 14.436], [-1.938, 9.408, 16.511], [3.684, 3.178, 16.664], [-1.475, 4.948, 16.587], [-5.107, 9.141, 16.56], [0.48, 2.901, 16.65], [-0.002, 7.332, 16.535], [-3.795, 11.493, 16.556], [1.829, 5.242, 16.653], [-3.28, 7.058, 16.509], [-2.219, 11.623, 18.781], [-1.148, 2.719, 18.869], [-1.704, 7.133, 18.711], [0.818, 0.682, 18.826], [0.223, 5.089, 18.843], [-0.304, 9.539, 18.694], [2.057, 3.06, 18.933], [1.613, 7.4, 18.802], [-3.526, 9.19, 18.71]]}, "structure_relaxed_in_r2scan": {"lattice_angstrom": [[4.614, 2.664, 0.0], [-6.152, 10.655, 0.0], [1.869, 1.642, 33.454]], "species": ["Ti", "Pd", "Ti", "Ti", "Ti", "Pd", "Ti", "Pd", "Ti", "Ti", "Pd", "Ti", "Pd", "Pd", "Ti", "Ti", "Ti", "Ti", "C", "C", "C", "Si", "Si", "Si", "Si", "Si", "Si", "Si", "Si", "C", "C", "C", "C", "C", "C", "C", "C", "Si", "Si", "Si", "Si", "Si", "Si", "Si", "Si", "C", "C", "C", "C", "C", "C", "C", "C", "Si", "Si", "Si", "Si", "Si", "Si", "Si", "Si", "C", "C", "C", "C", "C", "C", "C", "C", "Si", "Si", "Si", "Si", "Si", "Si", "Si", "Si", "C", "C", "C", "C", "C", "C", "C", "C", "Si", "Si", "Si", "Si", "Si", "Si", "Si", "Si", "C", "C", "C", "C", "C", "C", "C", "C", "Si", "Si", "Si", "Si", "Si", "Si", "Si", "Si", "C", "C", "C", "C", "C", "C", "C", "C", "Si", "Si", "Si", "Si", "Si", "Si", "Si", "Si", "C", "C", "C", "C", "C", "C", "C", "C", "Si", "Si", "Si", "Si", "Si", "Si", "Si", "Si", "C", "C", "C", "C", "C", "C", "C", "C", "Ti", "Ti", "Ti", "Ti", "Ti", "Pd", "Si", "Pd", "Pd", "Pd", "Pd", "Ti", "Pd", "Ti", "Ti", "Ti", "Ti", "Ti", "Ti", "Ti", "Ti", "Ti", "Ti", "Ti", "Pd", "Pd", "Pd", "Ti", "Ti", "Ti", "Ti", "Ti", "Ti", "Pd", "Pd", "Pd"], "cartesian_positions_angstrom": [[-1.912, 5.737, -12.576], [-0.597, 8.056, -12.684], [1.833, 1.531, -12.476], [-3.881, 7.811, -12.548], [-2.438, 10.176, -12.475], [-0.012, 3.589, -12.468], [1.295, 5.988, -12.331], [-1.086, 12.547, -12.367], [3.211, 3.917, -12.212], [1.027, 8.196, -10.54], [-0.884, 10.548, -10.38], [-2.228, 8.092, -10.407], [0.656, 1.419, -10.24], [-0.796, 5.965, -10.202], [-1.399, 3.44, -10.222], [-2.809, 12.453, -10.078], [-4.071, 9.964, -10.137], [1.291, 4.078, -10.084], [3.238, 3.892, -9.826], [1.279, 6.18, -9.828], [-0.564, 8.661, -9.515], [-1.479, 11.486, -7.945], [3.128, 3.621, -7.908], [1.56, 0.936, -7.934], [1.445, 6.224, -7.901], [-1.561, 6.184, -7.907], [-3.01, 8.883, -7.921], [-0.049, 3.522, -7.878], [-0.073, 8.849, -7.77], [3.122, 1.815, -7.341], [-4.582, 9.788, -7.319], [1.521, 4.433, -7.303], [-3.096, 7.082, -7.271], [-1.598, 4.41, -7.254], [0.021, 1.782, -7.205], [-0.044, 7.071, -7.184], [-1.545, 9.788, -7.148], [-3.054, 12.443, -5.39], [0.01, 1.774, -5.339], [-1.541, 9.781, -5.311], [-4.598, 9.776, -5.386], [-0.014, 7.086, -5.321], [-3.076, 7.099, -5.355], [1.531, 4.432, -5.368], [-1.559, 4.425, -5.352], [-1.528, 11.565, -4.726], [1.559, 0.894, -4.74], [-0.0, 8.874, -4.708], [-3.081, 8.877, -4.719], [1.53, 6.199, -4.716], [-1.55, 6.202, -4.713], [3.074, 3.553, -4.734], [-0.004, 3.552, -4.726], [-1.538, 11.543, -2.832], [1.538, 0.888, -2.832], [0.0, 8.879, -2.832], [-3.076, 8.879, -2.832], [1.538, 6.215, -2.832], [-1.538, 6.215, -2.832], [3.076, 3.552, -2.832], [0.0, 3.552, -2.832], [0.0, 10.655, -2.209], [-3.076, 10.655, -2.209], [-3.076, 5.327, -2.209], [-1.538, 7.991, -2.209], [-1.538, 2.664, -2.209], [0.0, 5.327, -2.209], [0.0, 0.0, -2.209], [1.538, 2.664, -2.209], [0.0, 10.655, -0.315], [-3.076, 10.655, -0.315], [-3.076, 5.327, -0.315], [-1.538, 7.991, -0.315], [-1.538, 2.664, -0.315], [0.0, 5.327, -0.315], [0.0, 0.0, -0.315], [1.538, 2.664, -0.315], [-1.538, 11.543, 0.315], [1.538, 0.888, 0.315], [0.0, 8.879, 0.315], [-3.076, 8.879, 0.315], [1.538, 6.215, 0.315], [-1.538, 6.215, 0.315], [3.076, 3.552, 0.315], [0.0, 3.552, 0.315], [-1.538, 11.543, 2.203], [1.538, 0.888, 2.203], [0.0, 8.879, 2.203], [-3.076, 8.879, 2.203], [1.538, 6.215, 2.203], [-1.538, 6.215, 2.203], [3.076, 3.552, 2.203], [0.0, 3.552, 2.203], [-3.076, 12.431, 2.826], [0.0, 1.776, 2.826], [-1.538, 9.767, 2.826], [-4.614, 9.767, 2.826], [0.0, 7.103, 2.826], [-3.076, 7.103, 2.826], [1.538, 4.44, 2.826], [-1.538, 4.44, 2.826], [-3.072, 12.427, 4.721], [0.003, 1.774, 4.72], [-1.534, 9.764, 4.718], [-4.611, 9.765, 4.719], [0.006, 7.1, 4.719], [-3.071, 7.101, 4.719], [1.542, 4.438, 4.722], [-1.532, 4.437, 4.719], [-1.532, 11.538, 5.35], [1.54, 0.887, 5.353], [0.006, 8.874, 5.35], [-3.072, 8.878, 5.348], [1.546, 6.216, 5.353], [-1.532, 6.212, 5.353], [3.08, 3.548, 5.355], [0.004, 3.548, 5.355], [-3.074, 8.88, 7.235], [0.012, 8.875, 7.236], [-1.524, 6.21, 7.239], [3.084, 3.548, 7.244], [1.556, 6.212, 7.241], [0.006, 3.546, 7.244], [-1.532, 11.532, 7.237], [-4.608, 11.537, 7.241], [0.023, 5.326, 7.851], [-4.601, 7.979, 7.853], [-1.533, 7.988, 7.848], [-3.071, 10.655, 7.858], [-1.529, 13.303, 7.861], [1.544, 2.663, 7.868], [-1.532, 2.656, 7.877], [-3.063, 5.329, 7.877], [0.061, 5.334, 9.742], [-1.564, 7.972, 9.733], [0.012, 10.631, 9.748], [1.544, 2.658, 9.759], [-1.54, 13.301, 9.757], [-3.105, 10.68, 9.763], [-3.057, 5.372, 9.78], [3.084, 5.322, 9.789], [-1.518, 11.487, 10.386], [-1.464, 6.217, 10.385], [-0.021, 3.578, 10.399], [-3.092, 8.894, 10.38], [-0.041, 8.865, 10.41], [3.099, 3.528, 10.408], [1.507, 0.89, 10.407], [1.565, 6.264, 10.434], [-1.808, 9.534, 12.018], [-0.061, 7.201, 12.004], [-1.457, 4.697, 12.033], [-5.116, 9.518, 12.135], [0.507, 2.607, 12.256], [-3.384, 7.052, 12.388], [3.364, 3.303, 12.437], [1.669, 5.202, 12.507], [-3.614, 11.61, 12.536], [-3.513, 9.312, 14.284], [1.524, 7.523, 14.276], [-1.717, 7.229, 14.32], [1.961, 3.101, 14.473], [0.679, 0.718, 14.44], [-0.265, 9.612, 14.392], [-1.226, 2.74, 14.44], [0.107, 5.127, 14.419], [-2.131, 11.675, 14.487], [-1.979, 9.424, 16.548], [3.669, 3.207, 16.683], [-1.497, 4.963, 16.598], [-5.126, 9.162, 16.602], [0.459, 2.923, 16.658], [-0.041, 7.346, 16.549], [-3.818, 11.523, 16.583], [1.803, 5.262, 16.615], [-3.296, 7.046, 16.518], [-2.236, 11.654, 18.776], [-1.168, 2.759, 18.86], [-1.711, 7.163, 18.74], [0.773, 0.721, 18.836], [0.2, 5.117, 18.824], [-0.32, 9.575, 18.712], [2.042, 3.082, 18.908], [1.58, 7.43, 18.793], [-3.561, 9.253, 18.745]]}}], "notes_on_the_results": {"notes": ["the chemical potentials given are in the middle of the range that the two crystals allow; the search could add or remove atoms at those, as if from a reservoir, and the interface energy includes what that gained; had the two crystals been their only source, with pure elements left over, the same cells would give about 1.5 J/m², or less if those elements reacted in turn"]}, "run_times": ["structure search with the learned potential PET-MAD, 2 runs (185 to 200 atoms): 1,111 to 1,132 s each on 16 vCPUs (AMD EPYC, Intel Xeon).", "r²SCAN relaxation in our DFT code, 2 runs (185 to 200 atoms): 263 to 335 s each on 16 vCPUs (AMD EPYC).", "r²SCAN single point in our DFT code (200 atoms): 1,106 s on 16 vCPUs (AMD EPYC).", "r²SCAN single point in our DFT code (185 atoms): 167 s on 16 vCPUs (AMD EPYC)."]}